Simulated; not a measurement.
{"formula": "Ba3Ti2O7", "space_group": "I4/mmm", "property": "electronic permittivity and Born charges", "method": {"name": "HSE06 perturbation theory, with the ions held, on the structure from r²SCAN", "program": "dft", "known_error": "In our tests of HSE06 on 19 crystals without moments, the electronic permittivity was typically 2% from the measured one, and at worst 35% too low."}, "notes": ["The indices and the reflectance, at normal incidence, hold well below the gap and above the vibrations, and the polarisability is by Clausius and Mossotti's relation. A single permittivity is a mean over directions, and the single index and the reflectance follow from the mean electronic permittivity. The principal indices are listed lowest first, and the birefringence is their spread.", "Tensors have x along a and y in the plane of a and b, and a Born tensor is that of the atom at its site's listed position, with a row for each direction of the field. An element's sites are numbered in the structure's order.", "The remaining notes are on the crystal's structure and ground state.", "The gap in r²SCAN is typically 20 to 30% too narrow, by our tests."], "caution": "Some of these results are doubtful; see the notes after them.", "structure": {"cell": {"a": 4.004, "c": 21.34}, "sites": [["Ba", "2a", 0, 0, 0], ["Ba", "4e", 0, 0, 0.1833], ["Ti", "4e", 0, 0, 0.405], ["O", "2b", 0, 0, 0.5], ["O", "4e", 0, 0, 0.3142], ["O", "8g", 0, 0.5, 0.0945]], "relaxed_in": "r²SCAN", "starting_structure": "a calculated one from the Alexandria database"}, "values": {"electronic_permittivity": 4.68, "refractive_index": 2.16, "principal_refractive_indices": [2.142, 2.175, 2.175], "birefringence": 0.033, "reflectance_below_the_gap": 0.135, "electronic_polarisability_Å3_per_formula_unit": 22.5, "electronic_permittivity_tensor": [[4.73, 0, 0], [0, 4.73, 0], [0, 0, 4.59]], "born_charges_e": [{"site": "Ba1", "mean": 2.64, "tensor": [[2.77, 0, 0], [0, 2.77, 0], [0, 0, 2.38]]}, {"site": "Ba2", "mean": 2.77, "tensor": [[2.67, 0, 0], [0, 2.67, 0], [0, 0, 2.98]]}, {"site": "Ti", "mean": 6.26, "tensor": [[6.58, 0, 0], [0, 6.58, 0], [0, 0, 5.62]]}, {"site": "O1", "mean": -2.97, "tensor": [[-2.12, 0, 0], [0, -2.12, 0], [0, 0, -4.69]]}, {"site": "O2", "mean": -2.79, "tensor": [[-2.19, 0, 0], [0, -2.19, 0], [0, 0, -3.98]]}, {"site": "O3", "mean": -3.04, "tensor": [[-5.25, 0, 0], [0, -2.13, 0], [0, 0, -1.73]]}]}, "ground_state": {"method": "r²SCAN", "program": "dft", "energy_above_hull_meV_per_atom": 7, "magnetic_order": "none"}, "notes_on_the_results": {"notes": ["The structure's stability wasn't tested in HSE06. In r²SCAN a vibration at Γ is imaginary, at 166i cm⁻¹."]}, "run_times": {"this_property": ["HSE06 single point (12 atoms, 25 k-points): 10 s on 16 vCPUs (AMD EPYC).", "HSE06 DFPT permittivity and Born charges with their ground state (12 atoms, 25 k-points): 2.3 min on 16 vCPUs (AMD EPYC).", "Together these used 39 vCPU-minutes."]}}